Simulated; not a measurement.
{"formula": "MgTi2Pd3", "space_group": "P4/mmm", "property": "magnetic ordering temperature, exchange couplings and magnons", "method": {"name": "r²SCAN linear response, with a classical Monte Carlo", "program": "The DFT code and UppASD 6.0.2"}, "notes": ["The spins are turned slightly, with all the electrons free to relax, and the energy is mapped on E = −Σ J e·e over pairs of unit vectors, so a positive J favours parallel spins.", "The Curie–Weiss temperature is much rougher than an ordering temperature, and can have the wrong sign where couplings compete.", "A coupling's neighbours are the number of such pairs that an atom of its first site has, on average.", "The remaining notes are on the crystal's structure and ground state.", "r²SCAN can give a metal moments that are too large, or that the real one lacks, and can choose the wrong order."], "caution": "Some of these results are doubtful; see the notes after them.", "structure": {"cell": {"a": 2.896, "c": 11.119}, "sites": [["Mg", "1a", 0, 0, 0], ["Ti", "2g", 0, 0, 0.3311], ["Pd", "1d", 0.5, 0.5, 0.5], ["Pd", "2h", 0.5, 0.5, 0.1672]], "relaxed_in": "r²SCAN", "starting_structure": "a calculated one from the Alexandria database"}, "values": {"neel_temperature_K": 119, "mean_field_temperature_K": 269, "curie_weiss_temperature_K": 250, "model_keeps_the_order": true, "magnon_bandwidth_meV": 463, "fastest_magnon_speed_km_per_s": 7.1, "slowest_magnon_speed_km_per_s": 5.7, "mean_spins_with_what_they_induce_μB": {"Ti": 0.8}, "chief_couplings": [{"pair": "Ti–Ti", "distance_Å": 2.9, "neighbours": 4, "spins": "parallel", "J_meV": 22.6}, {"pair": "Ti–Ti", "distance_Å": 3.76, "neighbours": 1, "spins": "opposed", "J_meV": -3.9}, {"pair": "Ti–Ti", "distance_Å": 4.1, "neighbours": 4, "spins": "parallel", "J_meV": -3.8}, {"pair": "Ti–Ti", "distance_Å": 4.74, "neighbours": 4, "spins": "opposed", "J_meV": 1.5}, {"pair": "Ti–Ti", "distance_Å": 5.79, "neighbours": 4, "spins": "parallel", "J_meV": -1.7}, {"pair": "Ti–Ti", "distance_Å": 7.49, "neighbours": 8, "spins": "opposed", "J_meV": -0.47}, {"pair": "Ti–Ti", "distance_Å": 7.91, "neighbours": 4, "spins": "parallel", "J_meV": 0.6}]}, "ground_state": {"method": "r²SCAN", "program": "dft", "energy_above_hull_meV_per_atom": 12, "magnetic_order": "antiferromagnetic", "kind_of_order_is_decided_in_this_method": false}, "notes_on_the_results": {"notes": ["In this calculation it is a metal.", "All of one atom's couplings add up to: Ti +69.6 meV. In such a sum each counts as positive where it favours this order. The model fades them out between 12 and 24 Å, and each sum is of the faded ones, though the chief couplings are given whole. In the model, parallel spins lie 2.5 meV per spin above this order, with the structure held.", "In the model this order is stable against every small turn, so no spiral, canting or other order lies lower.", "Moments this small change their size as they turn, which the model leaves out, so the temperatures may be wrong by a factor of two or more. Couplings that oppose this order cancel 40% of those that favour it. The Monte Carlo's figure is sensitive to errors in that share.", "The magnons are from linear spin-wave theory without anisotropy. The higher magnons would be broadened by the electrons' spin flips. The model holds these small moments at a fixed size, so its magnons may be far off.", "The response is on a k-mesh of 867 points, with a smearing of 0.1 eV.", "A metal's distant couplings converge slowly. In our test on 142 metals of up to 16 atoms, by the force theorem, a k-mesh 1.5 times as fine, with the couplings faded out by 36 Å, changed the mean-field temperature by a median 1%. It changed those stiffnesses and magnon speeds that we would give as values by a median 3%, and one in ten by over 14%, and it reversed the order's stability against small turns in 9 of the metals.", "The remaining notes are on the crystal's structure and ground state.", "The magnetic order is undecided, since the lowest states are too close to rank with confidence."]}, "run_times": {"this_property": ["r²SCAN single point (12 atoms, 98 k-points, spin-polarised, light settings): 12 s on 4 vCPUs (AMD EPYC).", "r²SCAN single point with exchange couplings (12 atoms, 867 k-points, spin-polarised): 12 min on 16 vCPUs (Intel Xeon).", "UppASD, classical Heisenberg Monte Carlo temperature scan with the model's ground state and spin waves (4 spins and 2,528 couplings per cell, supercells of some thousands of spins): 6.3 min on 4 vCPUs (AMD EPYC).", "Together these used 3.8 vCPU-hours."]}}